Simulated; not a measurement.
{"formula": "CdGaAsS", "space_group": "R3m", "property": "relaxed structure and formation energy", "method": {"name": "r²SCAN", "program": "dft", "known_error": "On compounds other than oxides and halides in our tests, it missed measured formation enthalpies by 0.06 eV per atom and volumes by 1.6% on average. Its competing phases and elements may have used any of our builds. Put on one zero, their energies agreed within 0.13 meV per atom in nine of ten, but about one magnetic run in fifty ended in another state."}, "notes": ["A learned potential took the relaxation's first steps, and DFT finished it. No distortion of lower symmetry was looked for, except any that an order of spins or orbitals brings, so the crystal may be unstable against one.", "The hull is built from a list of measured and predicted phases of these elements, in the same method. Most of those were relaxed by a learned potential and then loosely by DFT, which in a few left the potential's cell as it was.", "Our list of phases has no other structure of this formula, so none was compared."], "values": {"formation_energy_eV_per_atom": -0.619, "energy_above_hull_meV_per_atom": 12, "cohesive_energy_eV_per_atom": 3.05, "band_gap_eV": 1.0, "gap_is_direct": true, "least_direct_gap_eV": 1.0, "density_g_per_cm3": 5.02, "volume_Å3_per_atom": 23.92, "magnetic_order": "none", "dimensions_of_bonding": 3, "is_polar": true, "nearest_neighbours_Å": {"Ga–S": 2.33, "Ga–As": 2.46, "Cd–S": 2.56}, "neighbours": {"Cd": "3 S at 2.56 Å and 1 As at 2.61 Å [CdS₃As tetrahedron, angles 105 to 114°]", "Ga": "1 S at 2.33 Å and 3 As at 2.46 Å [GaSAs₃ tetrahedron]", "As": "3 Ga at 2.46 Å and 1 Cd at 2.61 Å", "S": "1 Ga at 2.33 Å and 3 Cd at 2.56 Å"}, "lowest_mixture_of_other_formulas": [{"formula": "GaAs", "space_group": "F-43m", "share_of_atoms": 0.5, "formation_energy_eV_per_atom": -0.454, "structure_is_from": "the Materials Project"}, {"formula": "CdS", "space_group": "P6_3mc", "share_of_atoms": 0.5, "formation_energy_eV_per_atom": -0.81, "structure_is_from": "the Materials Project"}], "energy_above_that_mixture_meV_per_atom": 12}, "structure": {"cell": {"a": 4.05, "c": 20.212}, "sites": [["Cd", "3a", 0, 0, 0], ["Ga", "3a", 0, 0, 0.4996], ["As", "3a", 0, 0, 0.8709], ["S", "3a", 0, 0, 0.3844]], "relaxed_in": "r²SCAN", "before_relaxation": {"source": "a calculated one, made by putting other elements into a structure from the Materials Project or the Crystallography Open Database and relaxing it with the learned potential PET-OMat", "space_group": "R3m", "cell": {"a": 4.119, "c": 20.312}, "sites": [["Cd", "3a", 0, 0, 0], ["Ga", "3a", 0, 0, 0.4987], ["As", "3a", 0, 0, 0.87], ["S", "3a", 0, 0, 0.3828]]}}, "notes_on_the_results": {"notes": ["Through its 1 As and 3 S, Cd shares corners with 6 Cd (Cd–S–Cd 105°) and 6 Ga. Through its 3 As and 1 S, Ga shares corners with 6 Cd and 6 Ga (Ga–As–Ga 111°).", "The formation energy is relative to hcp Cd, α-Ga, black As (not its usual form) and orthorhombic S₈.", "No moments survive from a start with parallel spins.", "The band gap is direct, at Γ.", "At its size, the gap in r²SCAN is typically 20 to 40% too narrow, by our tests, and can be under half the real one."]}, "run_times": {"relaxation_and_ground_state": ["r²SCAN single point, 3 runs (4 atoms): from 5 s (500 k-points) to 6 s (512 k-points) on 4 vCPUs (AMD EPYC 9R45), summing to 17 s.", "r²SCAN relaxation (4 atoms, 196 k-points, 5 steps): 10 s on 4 vCPUs (AMD EPYC 9R45).", "r²SCAN single point with band energies, 4 runs (4 atoms, 256 k-points): from 6 s (bands at 12 k-points) to 15 s (bands at 150 k-points) on 4 vCPUs (AMD EPYC), summing to 35 s.", "Together these used 4.1 vCPU-minutes."]}}